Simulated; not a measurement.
{"subject": "4H-SiC with As on 6.25% of the C sites (3.0×10²¹ cm⁻³)", "series": ["Dopants on 6.25% of the C sites of 4H-SiC (3.0×10²¹ cm⁻³)", "As on C in 4H-SiC"], "host": {"name": "4H-SiC", "space_group": "P6_3mc", "conventional_vectors_ang": {"a": [1.539, -2.665, 0.0], "b": [-3.078, 0.0, 0.0], "c": [0.0, 0.0, -10.077]}, "about": "Its lattice was relaxed beforehand in our DFT code, with r²SCAN.", "conduction_edge_at": "M", "valence_edge_at": "Γ"}, "cell": {"about": "One neutral dopant in a periodic cell with the undoped lattice, so the dopants form an ordered array, all of them substitutional, with no pairs, clusters or compensating defects. It doesn't show whether so much can be dissolved, or how much of it would be active in a real sample. In particular, one neutral dopant can't form a negative DX centre by taking another's electron.", "formula": "Si16C15As", "nearest_dopants_apart_ang": 6.2, "vectors_ang": [[6.156, 0.0, 0.0], [-3.078, 5.331, 0.0], [0.0, 0.0, 10.077]]}, "structure": {"method": "r²SCAN in VASP 6.6.1 (our patched build), on a k-mesh of 4×4×4, shifted off Γ, with our own optimiser. PBEsol first relaxed 12 starts with no symmetry in a cell of 72 atoms: the dopant on each of the 2 distinct sites, and on the best one or two, with its neighbours moved out or in, with a bond broken in either of two ways, and shaken. r²SCAN then relaxed the lowest few there, each with the symmetry that it nearly had, and the best once more with no symmetry and a bond stretched. The lowest, and up to three others that might be lower at this concentration, were then relaxed in this cell. A form with less symmetry is taken only if it's lower by about 0.03 eV. In r²SCAN, a dopant whose valence differs from the replaced atom's began with a moment, and unless one is given lost it, or was lower without it. A hybrid's own relaxation, which wasn't run, might trap a carrier that this leaves free.", "site": "C 2b, beside 4 Si (hexagonal)", "point_group": "3m", "keeps_the_site's_symmetry": true, "dopant's_move_ang": 0.06, "bonds_ang": ["Si 2.191", "Si 2.191", "Si 2.191", "Si 2.200"], "the_replaced_atom's_bonds_ang": ["Si 1.883", "Si 1.883", "Si 1.883", "Si 1.895"], "atoms_near_the_dopant_ang": ["As 0.000 0.000 0.000", "Si 1.795 1.036 0.709", "Si -1.795 1.036 0.709", "Si 0.000 -2.073 0.709", "Si 0.000 0.000 -2.200"], "other_forms": [{"energy_over_it_eV": 0.1, "site": "C 2a, beside 4 Si (quasi-cubic)", "point_group": "3m", "keeps_the_site's_symmetry": true, "dopant's_move_ang": 0.02, "bonds_ang": ["Si 2.190", "Si 2.190", "Si 2.190", "Si 2.193"]}], "notes": ["Another site or form lies close, and the other methods might prefer it."]}, "lattice_strain": {"method": "r²SCAN in VASP 6.6.1 (our patched build): the doped cell's stress, less the undoped cell's and corrected for the plane waves' cutoff and the forces left on its atoms, over the host's stiffness. This is the strain that would free the cell, to first order, averaged over the dopant's orientations. It includes the free carriers' own effect. The bands below are at the undoped lattice, and the gap's further change is the undoped host's under this strain, in r²SCAN.", "known_error": "Against measured lattices, for 17 dopants in Si, Ge, diamond, GaAs, GaSb and two oxides, the median error in the strain over the dopants' density was 0.25 Å³, or 9%, with every sign right, which passed our check. In those oxides, Nb's in SrTiO₃ was 1% too large, and Sn's in In₂O₃ 37% too small. It has no layered host.", "mean_linear_strain_percent": 1.587, "by_axis_percent": {"across c": 1.512, "along c": 1.738}, "linear_strain_over_the_dopants'_density_ang3": 5.25, "gap's_further_change_eV": -0.036}, "bands": {"method": "Each method is a self-consistent run in VASP 6.6.1 (our patched build) on the structure above, with a Gaussian smearing of 0.08 eV and no spin–orbit coupling. Our own script unfolds its orbitals by projecting them on the host's Bloch states. A doped cell's band edge is where most of the weight of the host's edge state has gone, so the dopant's own states may lie in the gap beyond it. Where the dopant splits degenerate states, an edge or valley is the mean of those that fold onto one k-point of the cell. Changes are from the same cell with no dopant, and an edge's own shift is against the mean potential at the cores of the host's atoms beyond the dopant's neighbours. A share on an atom is that of the weight within all the atoms' spheres. Carriers count as free where over half of their orbital (or 35%, if that gives a whole number of them) lies on the host's few states nearest the edge, or nearly all on its nearest dozen, and the edge itself holds some. Two filled orbitals that share one such state evenly count as one. The plane waves reach 430 eV, with the PAW files As_GW, C_GW and Si_GW. Levels are from the doped cell's valence edge, and their ranges are over the k-points that were run. The dopant's own are the states with over a quarter of their weight on it, within the energies that were looked at. For these levels, an edge that isn't well defined is taken as the undoped cell's, aligned by the potential at the cores, or, in a cell with no free carriers or partly filled band, as its lowest empty level, if that is higher.", "known_error": "Which of a dopant's carriers are bound, and its own levels, weren't checked against measurements, and one dopant in a cell can't be a mixture of charge states. Mo on 6.25% of In₂O₃'s In sites has no free electrons here in HSE06, though measured Mo-doped films have 2 to 5×10²⁰ cm⁻³. In our tests on F in ZnO and Al in Si, a cutoff of 620 eV with finer grids moved the meta-GGAs' change of gap, Fermi level and mass by at most 1%. For Al in 54 atoms of Si, a finer k-mesh moved HSE06's by 3%, 1% and under 1%. The array's shape matters. For 147 dopants in two shapes of cell, scaled to one concentration, r²SCAN's change of gap differed by a median of 0.012 eV (28% of it), and for one in ten by over 0.04 eV, or more than its own size.", "HSE06, a screened hybrid": {"k_mesh": "3×3×3, through Γ", "spin": "It was run without spin.", "outcome": "The dopant mixes so strongly with the host's conduction band that its electrons are neither clearly free nor clearly bound, so they are given no number, Fermi level or mass.", "undoped_gap_eV": 3.137, "conduction_edge": {"note": "It isn't well defined, since the dopant spreads its weight over levels that lie well apart.", "split_between": [{"shift_eV": -1.715, "weight_percent": 14}, {"shift_eV": -0.225, "weight_percent": 15}, {"shift_eV": 0.01, "weight_percent": 44}, {"shift_eV": 0.234, "weight_percent": 21}]}, "valence_edge": {"note": "It isn't well defined, since the dopant spreads its weight over levels that lie well apart.", "split_between": [{"shift_eV": -0.4, "weight_percent": 50}, {"shift_eV": 0.781, "weight_percent": 43}]}, "impurity_bands_in_the_gap": [{"range_at_its_few_k_points_eV": [-0.7, 0.78], "on_the_dopant_percent": 29, "on_its_neighbours_percent": 19, "can_hold_electrons": 2}, {"range_at_its_few_k_points_eV": [1.42, 3.24], "on_the_dopant_percent": 9, "on_its_neighbours_percent": 34, "can_hold_electrons": 2}], "energies_looked_at_eV": [-0.4, 6.6], "notes": ["Its k-mesh is too coarse to give a wide band's mean level or filling, and may part one such band into several entries."]}, "r²SCAN, a meta-GGA": {"k_mesh": "6×6×6, shifted off Γ", "spin": "It was run without spin.", "outcome": "The dopant mixes so strongly with the host's conduction band that its electrons are neither clearly free nor clearly bound, so they are given no number, Fermi level or mass.", "undoped_gap_eV": 2.605, "conduction_edge": {"note": "It isn't well defined, since the dopant spreads its weight over levels that lie well apart.", "split_between": [{"shift_eV": -1.53, "weight_percent": 14}, {"shift_eV": -0.219, "weight_percent": 14}, {"shift_eV": 0.024, "weight_percent": 45}, {"shift_eV": 0.253, "weight_percent": 20}]}, "valence_edge": {"note": "It isn't well defined, since the dopant spreads its weight over levels that lie well apart.", "split_between": [{"shift_eV": -0.382, "weight_percent": 49}, {"shift_eV": 0.727, "weight_percent": 44}]}, "impurity_bands_in_the_gap": [{"mean_eV": 0.09, "range_eV": [-0.68, 0.73], "filled_percent": 100, "on_the_dopant_percent": 29, "on_its_neighbours_percent": 20, "can_hold_electrons": 2}, {"mean_eV": 2.17, "range_eV": [1.08, 2.73], "filled_percent": 50, "on_the_dopant_percent": 9, "on_its_neighbours_percent": 32, "can_hold_electrons": 2}], "energies_looked_at_eV": [-0.4, 6.1]}, "TASK, a meta-GGA made for band gaps": {"k_mesh": "6×6×6, shifted off Γ", "spin": "It was run without spin.", "outcome": "The dopant mixes so strongly with the host's conduction band that its electrons are neither clearly free nor clearly bound, so they are given no number, Fermi level or mass.", "undoped_gap_eV": 2.955, "conduction_edge": {"note": "It isn't well defined, since the dopant spreads its weight over levels that lie well apart.", "split_between": [{"shift_eV": -1.768, "weight_percent": 14}, {"shift_eV": -0.2, "weight_percent": 14}, {"shift_eV": 0.058, "weight_percent": 51}, {"shift_eV": 0.332, "weight_percent": 14}]}, "valence_edge": {"note": "It isn't well defined, since the dopant spreads its weight over levels that lie well apart.", "split_between": [{"shift_eV": -0.391, "weight_percent": 49}, {"shift_eV": 0.757, "weight_percent": 44}]}, "impurity_bands_in_the_gap": [{"mean_eV": 0.09, "range_eV": [-0.69, 0.76], "filled_percent": 100, "on_the_dopant_percent": 29, "on_its_neighbours_percent": 19, "can_hold_electrons": 2}, {"mean_eV": 2.33, "range_eV": [1.19, 2.92], "filled_percent": 50, "on_the_dopant_percent": 9, "on_its_neighbours_percent": 32, "can_hold_electrons": 2}], "energies_looked_at_eV": [-0.4, 6.5]}, "LAK, a meta-GGA made for gaps and bonding": {"k_mesh": "6×6×6, shifted off Γ", "spin": "It was run without spin.", "outcome": "The dopant mixes so strongly with the host's conduction band that its electrons are neither clearly free nor clearly bound, so they are given no number, Fermi level or mass.", "undoped_gap_eV": 3.008, "conduction_edge": {"note": "It isn't well defined, since the dopant spreads its weight over levels that lie well apart.", "split_between": [{"shift_eV": -1.777, "weight_percent": 14}, {"shift_eV": -0.261, "weight_percent": 15}, {"shift_eV": 0.015, "weight_percent": 44}, {"shift_eV": 0.261, "weight_percent": 21}]}, "valence_edge": {"note": "It isn't well defined, since the dopant spreads its weight over levels that lie well apart.", "split_between": [{"shift_eV": -0.383, "weight_percent": 50}, {"shift_eV": 0.757, "weight_percent": 44}]}, "impurity_bands_in_the_gap": [{"mean_eV": 0.12, "range_eV": [-0.66, 0.76], "filled_percent": 100, "on_the_dopant_percent": 29, "on_its_neighbours_percent": 21, "can_hold_electrons": 2}, {"mean_eV": 2.32, "range_eV": [1.23, 2.88], "filled_percent": 50, "on_the_dopant_percent": 9, "on_its_neighbours_percent": 33, "can_hold_electrons": 2}], "energies_looked_at_eV": [-0.4, 6.5]}}, "run_times": ["PBEsol relaxation of a doped cell in VASP, 12 runs (72 atoms): 152 to 406 s each on 8 vCPUs (AMD EPYC, Intel Xeon).", "r²SCAN relaxation of a doped cell in VASP, 3 runs (72 atoms): 578 to 2,092 s each on 32 vCPUs (AMD EPYC).", "r²SCAN relaxation of a doped cell in VASP, 2 runs (32 atoms): 318 s each on 8 vCPUs (AMD EPYC).", "r²SCAN bands of the doped cell in VASP (32 atoms): 185 s on 16 vCPUs (AMD EPYC).", "r²SCAN stress of the doped cell in VASP (32 atoms): 610 s on 8 vCPUs (Intel Xeon).", "r²SCAN stress of the undoped cell in VASP (32 atoms): 356 s on 8 vCPUs (AMD EPYC).", "r²SCAN bands of the undoped cell in VASP (32 atoms): 197 s on 16 vCPUs (AMD EPYC).", "r²SCAN bands of the undoped cell with carriers in a uniform background in VASP (32 atoms): 223 s on 16 vCPUs (Intel Xeon).", "TASK bands of the doped cell in VASP (32 atoms): 242 s on 16 vCPUs (AMD EPYC).", "TASK bands of the undoped cell in VASP (32 atoms): 255 s on 16 vCPUs (AMD EPYC).", "TASK bands of the undoped cell with carriers in a uniform background in VASP (32 atoms): 181 s on 16 vCPUs (AMD EPYC).", "LAK bands of the doped cell in VASP (32 atoms): 222 s on 16 vCPUs (AMD EPYC).", "LAK bands of the undoped cell in VASP (32 atoms): 255 s on 16 vCPUs (AMD EPYC).", "LAK bands of the undoped cell with carriers in a uniform background in VASP (32 atoms): 226 s on 16 vCPUs (AMD EPYC).", "HSE06 bands of the doped cell in VASP (32 atoms): 1,357 s on 32 vCPUs (Intel Xeon).", "HSE06 bands of the undoped cell in VASP (32 atoms): 1,070 s on 32 vCPUs (Intel Xeon).", "HSE06 bands of the undoped cell with carriers in a uniform background in VASP (32 atoms): 772 s on 32 vCPUs (AMD EPYC)."]}